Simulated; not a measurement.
{"formula": "SrAu2S2", "space_group": "I4_1/amd", "property": "point defect", "of": {"defect": "N on S's site"}, "method": {"name": "r²SCAN+rVV10 supercell at one k-point, searched from several starting structures in PBEsol, corrected for its size, and set against HSE06's band edges", "program": "VASP 6.6.1, with our DFT code for the band edges and the permittivity, and pydefect 0.10.1 for the correction", "known_error": "Twenty-four acceptors' levels were 0.26 eV from measured ones on average, and mostly too deep; formation energies were 0.5 eV off for Schottky and Frenkel pairs, nearly all in halides, and a like calculation of neutral oxygen vacancies was 0.8 eV off."}, "notes": ["Charges from +3 to −1 were calculated, in a supercell of 50 atoms whose images lie 11.6 Å apart. There, at one mean-value k-point, away from Γ, VASP relaxed 19 defect structures with PBEsol, and then, with r²SCAN+rVV10, the best at each charge that the defect held. A relaxation stops, often at its first step in the second functional, once it is predicted to gain under 4 meV more in the first or 8 meV in the second, and that gain is counted. One that runs out of steps may have up to 50 meV left. The size correction (after Kumagai and Oba) uses a static permittivity of 10.6 to 13.2 by axis.", "Only the nearest neighbours are listed, so longer bonds may be left out.", "The remaining notes are on the crystal's structure and ground state.", "The gap in r²SCAN+rVV10 is typically 20 to 30% too narrow, by our tests.", "With spin–orbit coupling a gap in r²SCAN+rVV10 is usually too narrow, so it needn't be nearer the real one than the gap without."], "caution": "Some of these results are doubtful; see the notes after them.", "structure": {"origin_choice": 2, "cell": {"a": 6.139, "c": 12.59}, "sites": [["Sr", "4a", 0, 0.75, 0.125], ["Au", "8d", 0, 0, 0.5], ["S", "8e", 0, 0.25, 0.1123]], "relaxed_in": "r²SCAN+rVV10", "starting_structure": "a calculated one, made by putting other elements into a structure from the Materials Project or the Crystallography Open Database and relaxing it with the learned potential PET-OMat"}, "values": {"stable_charges": null, "transition_levels": null, "formation_energy_with_fermi_level_at_valence_band_top_eV": null, "formation_energy_with_fermi_level_in_mid_gap_eV": null}, "ground_state": {"method": "r²SCAN+rVV10", "program": "our DFT code", "energy_above_hull_meV_per_atom": 6, "magnetic_order": "none"}, "notes_on_the_results": {"notes": ["The band edges are HSE06's, by our DFT code, 2.4 eV apart. Aligned by the mean electrostatic potential, HSE06's valence-band top lies 0.41 eV below r²SCAN+rVV10's, and its conduction-band bottom 0.22 eV above r²SCAN+rVV10's, whose gap is 1.79 eV with the supercell's settings. These values leave out spin–orbit coupling, which narrows the ground state's gap by 0.19 eV. Unless it is said below, a deep level stays put while those edges move, so its depth changes by that edge's shift.", "The defect's levels aren't settled, since at a charge of +3 the whole cell rearranged. Started from the same rearrangement, the perfect supercell gains nothing that matters in PBEsol, so the rearrangement is the defect's own, and reaches too far for this cell.", "The study goes on without counting those runs of the defect, so none of the numbers below is settled. As the Fermi level rises through the gap, the defect's charge goes from 0 to −1. (0/−1) lies 0.86 eV above the valence-band top and 1.57 eV below the conduction-band bottom. A missing state could only deepen the acceptor level.", "At a charge of −1, it has 2 Au at 2.07 Å and 3 Sr at 2.49 to 2.70 Å, where S had 2 Au at 2.32 Å and 3 Sr at 2.99 to 3.07 Å. At a charge of 0, with one unpaired electron and 60% of the atoms' spin on one N, it has 2 Au at 2.04 Å and 3 Sr at 2.67 to 2.89 Å, where S had 2 Au at 2.32 Å and 3 Sr at 2.99 to 3.07 Å.", "Formation energy, not settled: 3.79 eV with the Fermi level in mid-gap (4.14 eV at the valence-band top and 2.57 eV at the conduction-band bottom), under the conditions of growth that favour the defect most, with chemical potentials, counted from the elements at 0 K, of −1.03 eV for N and −0.18 eV for S, in equilibrium with elemental Au, N₂ gas at 1000 K and 1 bar and solid AuS from our own calculations. These energies put the crystal 6 meV per atom above its competing phases of other formulas, which is within the functional's error, so it is taken as level with them, which narrows the chemical potentials' range or fixes them.", "At a charge of 0 the defect can capture an electron from the conduction-band bottom, which frees 1.57 eV. Its luminescence isn't settled, since its levels aren't, so these numbers are only for information. The atoms then move, by 3.1 amu^½ Å in mass-weighted distance, and give 0.36 eV to phonons, so the emission peaks at 1.21 eV. Of that relaxation, 0.15 eV is the correction for the cell's size, mostly for the ions' polarisation beyond it. The motion and its forces are only those within the cell. By the forces that set off that motion, the phonons' mean energy is 31 meV, and so the Huang–Rhys factor is 12. That makes the band 0.25 eV wide at half its height in the cold, and 0.34 eV at 300 K. The two states' parabolas cross 1.0 eV up, which is the classical barrier to capture without light. Any error in HSE06's gap passes into these energies.", "At a charge of +3, +1 and 0 at least one starting structure didn't settle, or rearranged the whole cell, and is left out.", "These further numbers aren't settled. Another state at a charge of +3 isn't counted, since the whole cell rearranged. If it is counted, then by r²SCAN+rVV10's own states, at +3, +2, +1, 0 and −1, the uncounted state at a charge of +3 misses being stable by 1.79 eV. A carrier in a wide orbital is counted from its band edge there, and moves with it from r²SCAN to HSE06. The energy of so spread a hole depends on the cell. At its one k-point, the perfect crystal's highest filled level lies 0.09 eV below the valence-band top."]}, "run_times": {"this_property": ["Our DFT code, r²SCAN single point, 2 runs (10 atoms): 11 s (36 k-points) and 11 s (144 k-points) on 4 vCPUs (AMD EPYC).", "Our DFT code, r²SCAN single point with band energies, 2 runs (10 atoms, 36 k-points): 9 s (bands at 19 k-points) and 16 s (bands at 49 k-points) on 4 vCPUs (AMD EPYC).", "Our DFT code, HSE06 single point with band energies (10 atoms, 75 k-points, bands at 2 k-points): 58 s on 16 vCPUs (AMD EPYC).", "Our DFT code, r²SCAN single point with band energies (10 atoms, 75 k-points, bands at 4 k-points): 7 s on 4 vCPUs (AMD EPYC).", "Our DFT code, r²SCAN DFPT Γ-point phonons, permittivity and Born charges with their ground state (10 atoms, 75 k-points, further k-points of its own for the field's response): 44 s on 16 vCPUs (AMD EPYC).", "pydefect, finite-size charge corrections, 24 runs: 1 to 2 s each on 4 vCPUs (Intel Xeon), summing to 47 s.", "Its runs, timed or not, include those on the perfect crystal, and any on an element, but not those behind its hull of competing phases."]}}